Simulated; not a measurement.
{"material": "amorphous Mg₀.₈Y₀.₂O₁.₁ on 4H-SiC", "family": "amorphous insulators on GaN and silicon carbide", "design": {"channel": "4H-SiC", "host": "Mg", "guest": "Y", "share": 0.2, "nitrogen": 0}, "what": "one periodic stack of amorphous Mg₀.₈Y₀.₂O₁.₁ and 4H-SiC(0001), with two interfaces", "formula": "Mg40Y10C120H24O67Si120", "method": "Quenched from the melt with the learned potential PET-MAD, and partly relaxed in r²SCAN with the channel's inner planes held. The barriers use this stack's line-up, HSE06 edges for the channel, and dielectric-dependent PBE0 edges for the vibrating glass. The channel is two mirrored halves, whose backs are capped with hydrogen and face each other across a gap.", "check_against_measurements": {"summary": "Barriers for holes were compared with 18 photoemission values from three groups, mostly of simple oxides on GaN. A change of insulator within one group's values was 0.63 eV off, against 1.03 eV for predicting no change, but among the metal oxides alone it was hardly better than predicting no change. Barriers for electrons failed the same check (1.6 eV off, no better than no change), and oxynitrides, the interface's own dipole and the other properties are unchecked.", "properties": {"barrier for holes": {"bar": "missed, with an error in a change of 0.63 eV, where 0.5 was allowed and predicting no change gives 1.03", "least_change_taken_as_resolved": "0.65 eV"}}, "failed": {"barrier for electrons": "an error in a change of 1.63 eV, against a bar of 0.50 and 1.60 for predicting no change"}}, "known_limit": "Against 12 measured cases on GaN and SiC, ten of this method's conduction edges were within about 0.8 eV, as often high as low. MgO's was about 3 eV too low, and that of an oxide of Al and Ti 1.5 eV too high. So a change in the barrier for electrons between insulators was no better than predicting none.", "caveats": ["By our own rule, a cell is partly crystallised if its cations' strongest Bragg peak is over half a perfect crystal's. Glassy ones have 0.15 to 0.4 of it, and some lie between.", "The hybrid's gaps of these glasses can miss those of real films by about 2 eV either way. Silica's is 9.9 eV against a measured 8.9 (Afanas'ev and Stesmans, 2000), and MgO's barriers on GaN are 2.3 eV for holes and 0.1 for electrons, against a measured 1.2 and 2.8 (Supardan and colleagues, 2019)."], "why_null": "On GaN, this method put the conduction edge about 3 eV too low for MgO, and 1.5 eV too high for an oxide of Al and Ti, so it gives no barrier for electrons for insulators like those.", "quench_ps": 14.1, "partly_crystallised": false, "strongest_bragg_peak_of_the_cations": 0.462, "barriers_ev": {"electrons": null, "holes": 2.685}, "r2scan_gap_at_one_k_point_ev": 2.557, "largest_force_left_ev_angstrom": 0.057, "structure_from_learned_potential": {"lattice_angstrom": [[9.228, 5.328, 0.0], [-9.228, 5.328, 0.0], [0.0, 0.0, 43.587]], "sites_fractional": [["Si", 0.0008, 0.5043, 0.6285], ["Si", 0.166, 0.8344, 0.6287], ["Si", 0.0025, 0.0017, 0.6291], ["Si", 0.1691, 0.3394, 0.6289], ["Si", 0.3341, 0.6706, 0.6295], ["Si", 0.3366, 0.1727, 0.6289], ["Si", 0.5021, 0.5041, 0.6307], ["Si", 0.6653, 0.8327, 0.6294], ["Si", 0.5035, 0.0031, 0.6284], ["Si", 0.668, 0.3375, 0.6292], ["Si", 0.8329, 0.6693, 0.6303], ["Si", 0.8352, 0.1715, 0.6284], ["C", 0.1681, 0.6697, 0.6144], ["C", 0.3344, 0.0031, 0.6152], ["C", 0.168, 0.1702, 0.6151], ["C", 0.3362, 0.5044, 0.6151], ["C", 0.501, 0.8354, 0.6145], ["C", 0.5018, 0.338, 0.6149], ["C", 0.6672, 0.6683, 0.6151], ["C", 0.8341, 0.0015, 0.6154], ["C", 0.6681, 0.1707, 0.6143], ["C", 0.8338, 0.5036, 0.6147], ["C", 0.9999, 0.8349, 0.6147], ["C", 0.002, 0.3374, 0.6143], ["Si", 0.167, 0.6672, 0.571], ["Si", 0.3334, 0.0005, 0.5712], ["Si", 0.1668, 0.1671, 0.5712], ["Si", 0.3341, 0.501, 0.5714], ["Si", 0.5002, 0.8335, 0.5711], ["Si", 0.5004, 0.3344, 0.5713], ["Si", 0.6665, 0.6666, 0.5714], ["Si", 0.8333, 0.9999, 0.5714], ["Si", 0.6669, 0.1674, 0.571], ["Si", 0.8332, 0.5007, 0.5712], ["Si", 0.9996, 0.8332, 0.5712], ["Si", 0.0004, 0.3342, 0.5709], ["C", 0.1667, 0.5, 0.5566], ["C", 0.3333, 0.8333, 0.5566], ["C", 0.1667, 1.0, 0.5566], ["C", 0.3333, 0.3333, 0.5566], ["C", 0.5, 0.6667, 0.5566], ["C", 0.5, 0.1667, 0.5566], ["C", 0.6667, 0.5, 0.5566], ["C", 0.8333, 0.8333, 0.5566], ["C", 0.6667, 1.0, 0.5566], ["C", 0.8333, 0.3333, 0.5566], ["C", 0.0, 0.6667, 0.5566], ["C", 0.0, 0.1667, 0.5566], ["Si", 0.1667, 0.5, 0.5132], ["Si", 0.3333, 0.8333, 0.5132], ["Si", 0.1667, 1.0, 0.5132], ["Si", 0.3333, 0.3333, 0.5132], ["Si", 0.5, 0.6667, 0.5132], ["Si", 0.5, 0.1667, 0.5132], ["Si", 0.6667, 0.5, 0.5132], ["Si", 0.8333, 0.8333, 0.5132], ["Si", 0.6667, 1.0, 0.5132], ["Si", 0.8333, 0.3333, 0.5132], ["Si", 0.0, 0.6667, 0.5132], ["Si", 0.0, 0.1667, 0.5132], ["C", 0.1667, 0.6667, 0.4987], ["C", 0.3333, 0.0, 0.4987], ["C", 0.1667, 0.1667, 0.4987], ["C", 0.3333, 0.5, 0.4987], ["C", 0.5, 0.8333, 0.4987], ["C", 0.5, 0.3333, 0.4987], ["C", 0.6667, 0.6667, 0.4987], ["C", 0.8333, 0.0, 0.4987], ["C", 0.6667, 0.1667, 0.4987], ["C", 0.8333, 0.5, 0.4987], ["C", 0.0, 0.8333, 0.4987], ["C", 0.0, 0.3333, 0.4987], ["Si", 0.1667, 0.6667, 0.4554], ["Si", 0.3333, 0.0, 0.4554], ["Si", 0.1667, 0.1667, 0.4554], ["Si", 0.3333, 0.5, 0.4554], ["Si", 0.5, 0.8333, 0.4554], ["Si", 0.5, 0.3333, 0.4554], ["Si", 0.6667, 0.6667, 0.4554], ["Si", 0.8333, 0.0, 0.4554], ["Si", 0.6667, 0.1667, 0.4554], ["Si", 0.8333, 0.5, 0.4554], ["Si", 0.0, 0.8333, 0.4554], ["Si", 0.0, 0.3333, 0.4554], ["C", 1.0, 0.5, 0.4411], ["C", 0.1667, 0.8333, 0.4411], ["C", 0.0, 0.0, 0.4411], ["C", 0.1667, 0.3333, 0.4411], ["C", 0.3333, 0.6667, 0.4411], ["C", 0.3333, 0.1667, 0.4411], ["C", 0.5, 0.5, 0.4411], ["C", 0.6667, 0.8333, 0.4411], ["C", 0.5, 1.0, 0.4411], ["C", 0.6667, 0.3333, 0.4411], ["C", 0.8333, 0.6667, 0.4411], ["C", 0.8333, 0.1667, 0.4411], ["Si", 1.0, 0.5, 0.3977], ["Si", 0.1667, 0.8333, 0.3977], ["Si", 0.0, 0.0, 0.3977], ["Si", 0.1667, 0.3333, 0.3977], ["Si", 0.3333, 0.6667, 0.3977], ["Si", 0.3333, 0.1667, 0.3977], ["Si", 0.5, 0.5, 0.3977], ["Si", 0.6667, 0.8333, 0.3977], ["Si", 0.5, 1.0, 0.3977], ["Si", 0.6667, 0.3333, 0.3977], ["Si", 0.8333, 0.6667, 0.3977], ["Si", 0.8333, 0.1667, 0.3977], ["C", 0.1667, 0.6667, 0.3832], ["C", 0.3333, 0.0, 0.3832], ["C", 0.1667, 0.1667, 0.3832], ["C", 0.3333, 0.5, 0.3832], ["C", 0.5, 0.8333, 0.3832], ["C", 0.5, 0.3333, 0.3832], ["C", 0.6667, 0.6667, 0.3832], ["C", 0.8333, 0.0, 0.3832], ["C", 0.6667, 0.1667, 0.3832], ["C", 0.8333, 0.5, 0.3832], ["C", 0.0, 0.8333, 0.3832], ["C", 0.0, 0.3333, 0.3832], ["H", 0.1667, 0.6667, 0.3586], ["H", 0.3333, 0.0, 0.3586], ["H", 0.1667, 0.1667, 0.3586], ["H", 0.3333, 0.5, 0.3586], ["H", 0.5, 0.8333, 0.3586], ["H", 0.5, 0.3333, 0.3586], ["H", 0.6667, 0.6667, 0.3586], ["H", 0.8333, 0.0, 0.3586], ["H", 0.6667, 0.1667, 0.3586], ["H", 0.8333, 0.5, 0.3586], ["H", 0.0, 0.8333, 0.3586], ["H", 0.0, 0.3333, 0.3586], ["Si", 0.0019, 0.5006, 1.0], ["Si", 0.1655, 0.8348, 0.0001], ["Si", 0.9997, 0.0023, 0.0001], ["Si", 0.1662, 0.3331, 0.9989], ["Si", 0.333, 0.6658, 0.9978], ["Si", 0.3342, 0.1695, 0.0007], ["Si", 0.5006, 0.5031, 0.9989], ["Si", 0.6645, 0.8331, 0.0004], ["Si", 0.4962, 0.0042, 0.0008], ["Si", 0.6687, 0.3379, 0.0003], ["Si", 0.8346, 0.6697, 0.9996], ["Si", 0.8337, 0.1707, 0.0009], ["C", 0.1678, 0.668, 0.0135], ["C", 0.3306, 0.0009, 0.0152], ["C", 0.1658, 0.1676, 0.0142], ["C", 0.3328, 0.5002, 0.0136], ["C", 0.4982, 0.835, 0.0134], ["C", 0.5015, 0.3367, 0.0141], ["C", 0.6678, 0.6686, 0.0143], ["C", 0.8324, 0.0017, 0.0139], ["C", 0.6666, 0.1695, 0.0146], ["C", 0.8358, 0.5036, 0.014], ["C", 0.999, 0.8356, 0.0144], ["C", 0.0007, 0.3347, 0.0146], ["Si", 0.1671, 0.6668, 0.0574], ["Si", 0.3327, 0.9999, 0.0581], ["Si", 0.1665, 0.1669, 0.0577], ["Si", 0.3331, 0.5, 0.0572], ["Si", 0.4992, 0.8331, 0.0574], ["Si", 0.5002, 0.3341, 0.0576], ["Si", 0.667, 0.6668, 0.0577], ["Si", 0.8332, 0.0002, 0.0578], ["Si", 0.6667, 0.1673, 0.058], ["Si", 0.8338, 0.5008, 0.0577], ["Si", 0.9998, 0.8338, 0.0578], ["Si", 0.0004, 0.3338, 0.0579], ["C", 0.1667, 0.5, 0.0721], ["C", 0.3333, 0.8333, 0.0721], ["C", 0.1667, 1.0, 0.0721], ["C", 0.3333, 0.3333, 0.0721], ["C", 0.5, 0.6667, 0.0721], ["C", 0.5, 0.1667, 0.0721], ["C", 0.6667, 0.5, 0.0721], ["C", 0.8333, 0.8333, 0.0721], ["C", 0.6667, 1.0, 0.0721], ["C", 0.8333, 0.3333, 0.0721], ["C", 0.0, 0.6667, 0.0721], ["C", 0.0, 0.1667, 0.0721], ["Si", 0.1667, 0.5, 0.1155], ["Si", 0.3333, 0.8333, 0.1155], ["Si", 0.1667, 1.0, 0.1155], ["Si", 0.3333, 0.3333, 0.1155], ["Si", 0.5, 0.6667, 0.1155], ["Si", 0.5, 0.1667, 0.1155], ["Si", 0.6667, 0.5, 0.1155], ["Si", 0.8333, 0.8333, 0.1155], ["Si", 0.6667, 1.0, 0.1155], ["Si", 0.8333, 0.3333, 0.1155], ["Si", 0.0, 0.6667, 0.1155], ["Si", 0.0, 0.1667, 0.1155], ["C", 0.1667, 0.6667, 0.13], ["C", 0.3333, 0.0, 0.13], ["C", 0.1667, 0.1667, 0.13], ["C", 0.3333, 0.5, 0.13], ["C", 0.5, 0.8333, 0.13], ["C", 0.5, 0.3333, 0.13], ["C", 0.6667, 0.6667, 0.13], ["C", 0.8333, 0.0, 0.13], ["C", 0.6667, 0.1667, 0.13], ["C", 0.8333, 0.5, 0.13], ["C", 0.0, 0.8333, 0.13], ["C", 0.0, 0.3333, 0.13], ["Si", 0.1667, 0.6667, 0.1733], ["Si", 0.3333, 0.0, 0.1733], ["Si", 0.1667, 0.1667, 0.1733], ["Si", 0.3333, 0.5, 0.1733], ["Si", 0.5, 0.8333, 0.1733], ["Si", 0.5, 0.3333, 0.1733], ["Si", 0.6667, 0.6667, 0.1733], ["Si", 0.8333, 0.0, 0.1733], ["Si", 0.6667, 0.1667, 0.1733], ["Si", 0.8333, 0.5, 0.1733], ["Si", 0.0, 0.8333, 0.1733], ["Si", 0.0, 0.3333, 0.1733], ["C", 1.0, 0.5, 0.1876], ["C", 0.1667, 0.8333, 0.1876], ["C", 0.0, 0.0, 0.1876], ["C", 0.1667, 0.3333, 0.1876], ["C", 0.3333, 0.6667, 0.1876], ["C", 0.3333, 0.1667, 0.1876], ["C", 0.5, 0.5, 0.1876], ["C", 0.6667, 0.8333, 0.1876], ["C", 0.5, 1.0, 0.1876], ["C", 0.6667, 0.3333, 0.1876], ["C", 0.8333, 0.6667, 0.1876], ["C", 0.8333, 0.1667, 0.1876], ["Si", 1.0, 0.5, 0.2311], ["Si", 0.1667, 0.8333, 0.2311], ["Si", 0.0, 0.0, 0.2311], ["Si", 0.1667, 0.3333, 0.2311], ["Si", 0.3333, 0.6667, 0.2311], ["Si", 0.3333, 0.1667, 0.2311], ["Si", 0.5, 0.5, 0.2311], ["Si", 0.6667, 0.8333, 0.2311], ["Si", 0.5, 1.0, 0.2311], ["Si", 0.6667, 0.3333, 0.2311], ["Si", 0.8333, 0.6667, 0.2311], ["Si", 0.8333, 0.1667, 0.2311], ["C", 0.1667, 0.6667, 0.2455], ["C", 0.3333, 0.0, 0.2455], ["C", 0.1667, 0.1667, 0.2455], ["C", 0.3333, 0.5, 0.2455], ["C", 0.5, 0.8333, 0.2455], ["C", 0.5, 0.3333, 0.2455], ["C", 0.6667, 0.6667, 0.2455], ["C", 0.8333, 0.0, 0.2455], ["C", 0.6667, 0.1667, 0.2455], ["C", 0.8333, 0.5, 0.2455], ["C", 0.0, 0.8333, 0.2455], ["C", 0.0, 0.3333, 0.2455], ["H", 0.1667, 0.6667, 0.2701], ["H", 0.3333, 0.0, 0.2701], ["H", 0.1667, 0.1667, 0.2701], ["H", 0.3333, 0.5, 0.2701], ["H", 0.5, 0.8333, 0.2701], ["H", 0.5, 0.3333, 0.2701], ["H", 0.6667, 0.6667, 0.2701], ["H", 0.8333, 0.0, 0.2701], ["H", 0.6667, 0.1667, 0.2701], ["H", 0.8333, 0.5, 0.2701], ["H", 0.0, 0.8333, 0.2701], ["H", 0.0, 0.3333, 0.2701], ["O", 0.8378, 0.1795, 0.666], ["Mg", 0.2759, 0.4508, 0.8596], ["O", 0.0049, 0.674, 0.718], ["O", 0.0013, 0.5085, 0.6661], ["O", 0.7239, 0.4937, 0.8482], ["O", 0.6911, 0.6868, 0.9074], ["Y", 0.1761, 0.1866, 0.7002], ["Mg", 0.5025, 0.1956, 0.9395], ["O", 0.5146, 0.1783, 0.7209], ["Mg", 0.1586, 0.6628, 0.6941], ["O", 0.6882, 0.504, 0.7242], ["O", 0.9987, 0.0031, 0.9613], ["Mg", 0.03, 0.0241, 0.876], ["O", 0.372, 0.0108, 0.7886], ["O", 0.333, 0.6542, 0.9603], ["O", 0.4832, 0.1942, 0.8519], ["O", 0.863, 0.0018, 0.9065], ["Mg", 0.833, 0.3408, 0.9357], ["O", 0.8298, 0.8216, 0.7252], ["Mg", 0.9319, 0.848, 0.8205], ["Mg", 0.6561, 0.5025, 0.9358], ["O", 0.6131, 0.8719, 0.844], ["Y", 0.3544, 0.3987, 0.7719], ["Mg", 0.2455, 0.8311, 0.8095], ["O", 0.3098, 0.8466, 0.8539], ["Mg", 0.0655, 0.1637, 0.8025], ["Mg", 0.4828, 0.6417, 0.9324], ["O", 0.1351, 0.3601, 0.7849], ["Mg", 0.6881, 0.8404, 0.8817], ["O", 0.1535, 0.8349, 0.9626], ["O", 0.0827, 0.4517, 0.8486], ["Mg", 0.5152, 0.3499, 0.6953], ["O", 0.4949, 0.022, 0.9634], ["O", 0.1525, 0.3236, 0.9615], ["O", 0.9968, 0.1962, 0.7179], ["O", 0.7022, 0.2094, 0.7757], ["O", 0.3429, 0.1817, 0.667], ["O", 0.5038, 0.3378, 0.9096], ["O", 0.6392, 0.1706, 0.907], ["O", 0.1746, 0.2421, 0.8682], ["Mg", 0.2009, 0.0017, 0.7665], ["Mg", 0.7519, 0.8592, 0.7635], ["Mg", 0.6764, 0.1804, 0.6924], ["O", 0.8316, 0.3416, 0.7182], ["Y", 0.7532, 0.3483, 0.8154], ["O", 0.4277, 0.531, 0.8225], ["Mg", 0.3121, 0.6635, 0.7461], ["O", 0.335, 0.1656, 0.9635], ["Mg", 0.0098, 0.661, 0.9404], ["O", 0.8403, 0.6734, 0.9609], ["O", 0.3215, 0.5502, 0.9001], ["O", 0.1958, 0.0244, 0.9], ["O", 0.9674, 0.8143, 0.8635], ["O", 0.8313, 0.6704, 0.6681], ["Mg", 0.8105, 0.6376, 0.8802], ["Mg", 0.6425, 0.3377, 0.8817], ["O", 0.1592, 0.9955, 0.7229], ["O", 0.5989, 0.8772, 0.7834], ["Mg", 0.4748, 0.7343, 0.8132], ["Mg", 0.9912, 0.175, 0.9362], ["O", 0.161, 0.8298, 0.6667], ["Mg", 0.6203, 0.547, 0.8172], ["O", 0.4859, 0.6675, 0.7236], ["Y", 0.8997, 0.6589, 0.7597], ["O", 0.7709, 0.1853, 0.8435], ["O", 0.2875, 0.6865, 0.7915], ["O", 0.6752, 0.3447, 0.9623], ["O", 0.888, 0.0676, 0.7776], ["Mg", 0.6533, 0.3319, 0.7478], ["Y", 0.5303, 0.0009, 0.7575], ["Mg", 0.3213, 0.7258, 0.8898], ["O", 0.5657, 0.3748, 0.7896], ["Mg", 0.1755, 0.0088, 0.9437], ["O", 0.9409, 0.0377, 0.8367], ["O", 0.5107, 0.0037, 0.6661], ["O", 0.2472, 0.1799, 0.7895], ["Mg", 0.1549, 0.8481, 0.8785], ["O", 0.5134, 0.5167, 0.9619], ["O", 0.6677, 0.34, 0.6671], ["Mg", 0.7594, 0.0171, 0.815], ["O", 0.6578, 0.8244, 0.6673], ["O", 0.6641, 0.8318, 0.9622], ["Y", 0.3376, 0.9998, 0.6962], ["O", 0.7652, 0.7193, 0.7941], ["O", 0.9867, 0.3314, 0.9087], ["Mg", 0.3383, 0.5138, 0.6951], ["O", 0.8344, 0.1757, 0.9626], ["Mg", 0.8392, 0.5075, 0.6937], ["Mg", 0.3379, 0.219, 0.8835], ["Y", 0.8293, 0.9977, 0.6972], ["O", 0.1718, 0.3483, 0.6666], ["O", 0.3467, 0.8356, 0.7232], ["Y", 0.545, 0.0246, 0.8637], ["O", 0.0073, 0.998, 0.6672], ["Mg", 0.1164, 0.5102, 0.8055], ["O", 0.5228, 0.8535, 0.9013], ["O", 0.5028, 0.5048, 0.6689], ["Y", 0.6481, 0.0038, 0.9357], ["O", 0.1697, 0.5092, 0.7195], ["O", 0.0697, 0.833, 0.792], ["Mg", 0.415, 0.1871, 0.8098], ["O", 0.0028, 0.4965, 0.9618], ["O", 0.3583, 0.3561, 0.7232], ["O", 0.9353, 0.4903, 0.7864], ["O", 0.8309, 0.4969, 0.9071], ["O", 0.3334, 0.6745, 0.6674], ["Mg", 0.1745, 0.4855, 0.9357], ["Mg", 0.6555, 0.6549, 0.7023], ["Mg", 0.9946, 0.8273, 0.6951], ["O", 0.1295, 0.6852, 0.9037], ["Mg", 0.9703, 0.2387, 0.8645], ["O", 0.656, 0.0067, 0.7173], ["Mg", 0.0039, 0.4982, 0.8848], ["Mg", 0.5, 0.8273, 0.6942], ["Y", 0.9296, 0.2817, 0.7559], ["Mg", 0.0058, 0.3558, 0.6913], ["Mg", 0.8256, 0.8361, 0.9389]]}, "structure_after_r2scan": {"lattice_angstrom": [[9.228, 5.328, 0.0], [-9.228, 5.328, 0.0], [0.0, 0.0, 43.587]], "sites_fractional": [["Si", 0.9997, 0.501, 0.6284], ["Si", 0.1648, 0.831, 0.6286], ["Si", 0.0015, 0.9986, 0.6289], ["Si", 0.1682, 0.3363, 0.6287], ["Si", 0.333, 0.6673, 0.6293], ["Si", 0.3358, 0.1695, 0.6288], ["Si", 0.5011, 0.5009, 0.6303], ["Si", 0.6641, 0.8293, 0.6292], ["Si", 0.5027, 0.9998, 0.6283], ["Si", 0.667, 0.3343, 0.629], ["Si", 0.8319, 0.6662, 0.63], ["Si", 0.8342, 0.1683, 0.6283], ["C", 0.1671, 0.6667, 0.6143], ["C", 0.3336, 0.0002, 0.6152], ["C", 0.1673, 0.1675, 0.615], ["C", 0.3353, 0.5016, 0.615], ["C", 0.5, 0.8326, 0.6144], ["C", 0.501, 0.3351, 0.6147], ["C", 0.6664, 0.6656, 0.6148], ["C", 0.8332, 0.9989, 0.6154], ["C", 0.6673, 0.1678, 0.6142], ["C", 0.833, 0.5008, 0.6146], ["C", 0.9992, 0.8322, 0.6146], ["C", 0.001, 0.3344, 0.6142], ["Si", 0.1668, 0.6666, 0.571], ["Si", 0.3333, 1.0, 0.5713], ["Si", 0.1667, 0.1667, 0.5713], ["Si", 0.334, 0.5004, 0.5714], ["Si", 0.4999, 0.8328, 0.5711], ["Si", 0.5002, 0.3339, 0.5713], ["Si", 0.6664, 0.6661, 0.5714], ["Si", 0.8331, 0.9994, 0.5714], ["Si", 0.6667, 0.167, 0.571], ["Si", 0.8331, 0.5002, 0.5713], ["Si", 0.9995, 0.8327, 0.5712], ["Si", 0.0002, 0.3336, 0.571], ["C", 0.1667, 0.5, 0.5566], ["C", 0.3333, 0.8333, 0.5566], ["C", 0.1667, 1.0, 0.5566], ["C", 0.3333, 0.3333, 0.5566], ["C", 0.5, 0.6667, 0.5566], ["C", 0.5, 0.1667, 0.5566], ["C", 0.6667, 0.5, 0.5566], ["C", 0.8333, 0.8333, 0.5566], ["C", 0.6667, 1.0, 0.5566], ["C", 0.8333, 0.3333, 0.5566], ["C", 0.0, 0.6667, 0.5566], ["C", 0.0, 0.1667, 0.5566], ["Si", 0.1667, 0.5, 0.5132], ["Si", 0.3333, 0.8333, 0.5132], ["Si", 0.1667, 1.0, 0.5132], ["Si", 0.3333, 0.3333, 0.5132], ["Si", 0.5, 0.6667, 0.5132], ["Si", 0.5, 0.1667, 0.5132], ["Si", 0.6667, 0.5, 0.5132], ["Si", 0.8333, 0.8333, 0.5132], ["Si", 0.6667, 1.0, 0.5132], ["Si", 0.8333, 0.3333, 0.5132], ["Si", 0.0, 0.6667, 0.5132], ["Si", 0.0, 0.1667, 0.5132], ["C", 0.1667, 0.6667, 0.4987], ["C", 0.3333, 0.0, 0.4987], ["C", 0.1667, 0.1667, 0.4987], ["C", 0.3333, 0.5, 0.4987], ["C", 0.5, 0.8333, 0.4987], ["C", 0.5, 0.3333, 0.4987], ["C", 0.6667, 0.6667, 0.4987], ["C", 0.8333, 0.0, 0.4987], ["C", 0.6667, 0.1667, 0.4987], ["C", 0.8333, 0.5, 0.4987], ["C", 0.0, 0.8333, 0.4987], ["C", 0.0, 0.3333, 0.4987], ["Si", 0.1667, 0.6667, 0.4554], ["Si", 0.3333, 0.0, 0.4554], ["Si", 0.1667, 0.1667, 0.4554], ["Si", 0.3333, 0.5, 0.4554], ["Si", 0.5, 0.8333, 0.4554], ["Si", 0.5, 0.3333, 0.4554], ["Si", 0.6667, 0.6667, 0.4554], ["Si", 0.8333, 0.0, 0.4554], ["Si", 0.6667, 0.1667, 0.4554], ["Si", 0.8333, 0.5, 0.4554], ["Si", 0.0, 0.8333, 0.4554], ["Si", 0.0, 0.3333, 0.4554], ["C", 1.0, 0.5, 0.4411], ["C", 0.1667, 0.8333, 0.4411], ["C", 0.0, 0.0, 0.4411], ["C", 0.1667, 0.3333, 0.4411], ["C", 0.3333, 0.6667, 0.4411], ["C", 0.3333, 0.1667, 0.4411], ["C", 0.5, 0.5, 0.4411], ["C", 0.6667, 0.8333, 0.4411], ["C", 0.5, 1.0, 0.4411], ["C", 0.6667, 0.3333, 0.4411], ["C", 0.8333, 0.6667, 0.4411], ["C", 0.8333, 0.1667, 0.4411], ["Si", 1.0, 0.5, 0.3977], ["Si", 0.1667, 0.8333, 0.3977], ["Si", 0.0, 0.0, 0.3977], ["Si", 0.1667, 0.3333, 0.3977], ["Si", 0.3333, 0.6667, 0.3977], ["Si", 0.3333, 0.1667, 0.3977], ["Si", 0.5, 0.5, 0.3977], ["Si", 0.6667, 0.8333, 0.3977], ["Si", 0.5, 1.0, 0.3977], ["Si", 0.6667, 0.3333, 0.3977], ["Si", 0.8333, 0.6667, 0.3977], ["Si", 0.8333, 0.1667, 0.3977], ["C", 0.1667, 0.6667, 0.3832], ["C", 0.3333, 0.0, 0.3832], ["C", 0.1667, 0.1667, 0.3832], ["C", 0.3333, 0.5, 0.3832], ["C", 0.5, 0.8333, 0.3832], ["C", 0.5, 0.3333, 0.3832], ["C", 0.6667, 0.6667, 0.3832], ["C", 0.8333, 0.0, 0.3832], ["C", 0.6667, 0.1667, 0.3832], ["C", 0.8333, 0.5, 0.3832], ["C", 0.0, 0.8333, 0.3832], ["C", 0.0, 0.3333, 0.3832], ["H", 0.1667, 0.6667, 0.3586], ["H", 0.3333, 0.0, 0.3586], ["H", 0.1667, 0.1667, 0.3586], ["H", 0.3333, 0.5, 0.3586], ["H", 0.5, 0.8333, 0.3586], ["H", 0.5, 0.3333, 0.3586], ["H", 0.6667, 0.6667, 0.3586], ["H", 0.8333, 0.0, 0.3586], ["H", 0.6667, 0.1667, 0.3586], ["H", 0.8333, 0.5, 0.3586], ["H", 0.0, 0.8333, 0.3586], ["H", 0.0, 0.3333, 0.3586], ["Si", 0.0011, 0.4983, 0.9999], ["Si", 0.1652, 0.8325, 0.0], ["Si", 0.9994, 0.0004, 0.0], ["Si", 0.1657, 0.3312, 0.9988], ["Si", 0.3325, 0.6639, 0.9977], ["Si", 0.3335, 0.1677, 0.0005], ["Si", 0.5, 0.5013, 0.9988], ["Si", 0.6641, 0.8313, 0.0002], ["Si", 0.4956, 0.0025, 0.0007], ["Si", 0.6679, 0.3359, 0.0002], ["Si", 0.8341, 0.6677, 0.9995], ["Si", 0.833, 0.1686, 0.0007], ["C", 0.1673, 0.6662, 0.0134], ["C", 0.3302, 0.9992, 0.0151], ["C", 0.1656, 0.1662, 0.0141], ["C", 0.3325, 0.4986, 0.0135], ["C", 0.4979, 0.8335, 0.0132], ["C", 0.5008, 0.335, 0.014], ["C", 0.6673, 0.6669, 0.0141], ["C", 0.8321, 0.0001, 0.0138], ["C", 0.6663, 0.1681, 0.0145], ["C", 0.8351, 0.5017, 0.0139], ["C", 0.9988, 0.8338, 0.0143], ["C", 0.0002, 0.333, 0.0145], ["Si", 0.1671, 0.6664, 0.0572], ["Si", 0.3325, 0.9995, 0.0579], ["Si", 0.1664, 0.1666, 0.0576], ["Si", 0.333, 0.4995, 0.057], ["Si", 0.4991, 0.8328, 0.0572], ["Si", 0.5001, 0.3338, 0.0575], ["Si", 0.6668, 0.6665, 0.0575], ["Si", 0.8332, 0.9999, 0.0576], ["Si", 0.6666, 0.167, 0.0578], ["Si", 0.8337, 0.5005, 0.0575], ["Si", 0.9996, 0.8334, 0.0577], ["Si", 0.0003, 0.3334, 0.0577], ["C", 0.1667, 0.5, 0.0721], ["C", 0.3333, 0.8333, 0.0721], ["C", 0.1667, 1.0, 0.0721], ["C", 0.3333, 0.3333, 0.0721], ["C", 0.5, 0.6667, 0.0721], ["C", 0.5, 0.1667, 0.0721], ["C", 0.6667, 0.5, 0.0721], ["C", 0.8333, 0.8333, 0.0721], ["C", 0.6667, 1.0, 0.0721], ["C", 0.8333, 0.3333, 0.0721], ["C", 0.0, 0.6667, 0.0721], ["C", 0.0, 0.1667, 0.0721], ["Si", 0.1667, 0.5, 0.1155], ["Si", 0.3333, 0.8333, 0.1155], ["Si", 0.1667, 1.0, 0.1155], ["Si", 0.3333, 0.3333, 0.1155], ["Si", 0.5, 0.6667, 0.1155], ["Si", 0.5, 0.1667, 0.1155], ["Si", 0.6667, 0.5, 0.1155], ["Si", 0.8333, 0.8333, 0.1155], ["Si", 0.6667, 1.0, 0.1155], ["Si", 0.8333, 0.3333, 0.1155], ["Si", 0.0, 0.6667, 0.1155], ["Si", 0.0, 0.1667, 0.1155], ["C", 0.1667, 0.6667, 0.13], ["C", 0.3333, 0.0, 0.13], ["C", 0.1667, 0.1667, 0.13], ["C", 0.3333, 0.5, 0.13], ["C", 0.5, 0.8333, 0.13], ["C", 0.5, 0.3333, 0.13], ["C", 0.6667, 0.6667, 0.13], ["C", 0.8333, 0.0, 0.13], ["C", 0.6667, 0.1667, 0.13], ["C", 0.8333, 0.5, 0.13], ["C", 0.0, 0.8333, 0.13], ["C", 0.0, 0.3333, 0.13], ["Si", 0.1667, 0.6667, 0.1733], ["Si", 0.3333, 0.0, 0.1733], ["Si", 0.1667, 0.1667, 0.1733], ["Si", 0.3333, 0.5, 0.1733], ["Si", 0.5, 0.8333, 0.1733], ["Si", 0.5, 0.3333, 0.1733], ["Si", 0.6667, 0.6667, 0.1733], ["Si", 0.8333, 0.0, 0.1733], ["Si", 0.6667, 0.1667, 0.1733], ["Si", 0.8333, 0.5, 0.1733], ["Si", 0.0, 0.8333, 0.1733], ["Si", 0.0, 0.3333, 0.1733], ["C", 1.0, 0.5, 0.1876], ["C", 0.1667, 0.8333, 0.1876], ["C", 0.0, 0.0, 0.1876], ["C", 0.1667, 0.3333, 0.1876], ["C", 0.3333, 0.6667, 0.1876], ["C", 0.3333, 0.1667, 0.1876], ["C", 0.5, 0.5, 0.1876], ["C", 0.6667, 0.8333, 0.1876], ["C", 0.5, 1.0, 0.1876], ["C", 0.6667, 0.3333, 0.1876], ["C", 0.8333, 0.6667, 0.1876], ["C", 0.8333, 0.1667, 0.1876], ["Si", 1.0, 0.5, 0.2311], ["Si", 0.1667, 0.8333, 0.2311], ["Si", 0.0, 0.0, 0.2311], ["Si", 0.1667, 0.3333, 0.2311], ["Si", 0.3333, 0.6667, 0.2311], ["Si", 0.3333, 0.1667, 0.2311], ["Si", 0.5, 0.5, 0.2311], ["Si", 0.6667, 0.8333, 0.2311], ["Si", 0.5, 1.0, 0.2311], ["Si", 0.6667, 0.3333, 0.2311], ["Si", 0.8333, 0.6667, 0.2311], ["Si", 0.8333, 0.1667, 0.2311], ["C", 0.1667, 0.6667, 0.2455], ["C", 0.3333, 0.0, 0.2455], ["C", 0.1667, 0.1667, 0.2455], ["C", 0.3333, 0.5, 0.2455], ["C", 0.5, 0.8333, 0.2455], ["C", 0.5, 0.3333, 0.2455], ["C", 0.6667, 0.6667, 0.2455], ["C", 0.8333, 0.0, 0.2455], ["C", 0.6667, 0.1667, 0.2455], ["C", 0.8333, 0.5, 0.2455], ["C", 0.0, 0.8333, 0.2455], ["C", 0.0, 0.3333, 0.2455], ["H", 0.1667, 0.6667, 0.2701], ["H", 0.3333, 0.0, 0.2701], ["H", 0.1667, 0.1667, 0.2701], ["H", 0.3333, 0.5, 0.2701], ["H", 0.5, 0.8333, 0.2701], ["H", 0.5, 0.3333, 0.2701], ["H", 0.6667, 0.6667, 0.2701], ["H", 0.8333, 0.0, 0.2701], ["H", 0.6667, 0.1667, 0.2701], ["H", 0.8333, 0.5, 0.2701], ["H", 0.0, 0.8333, 0.2701], ["H", 0.0, 0.3333, 0.2701], ["O", 0.8364, 0.1742, 0.6659], ["Mg", 0.2722, 0.4433, 0.8593], ["O", 0.0029, 0.668, 0.7178], ["O", 0.9995, 0.5033, 0.666], ["O", 0.7206, 0.4868, 0.8478], ["O", 0.6902, 0.6826, 0.9072], ["Y", 0.1746, 0.181, 0.6998], ["Mg", 0.5011, 0.193, 0.9395], ["O", 0.513, 0.1722, 0.7207], ["Mg", 0.1568, 0.6569, 0.6939], ["O", 0.6856, 0.497, 0.7235], ["O", 0.9976, 0.9996, 0.9612], ["Mg", 0.0274, 0.0167, 0.8759], ["O", 0.3712, 0.0043, 0.7882], ["O", 0.3321, 0.6515, 0.9602], ["O", 0.4796, 0.1868, 0.8515], ["O", 0.8618, 0.997, 0.9063], ["Mg", 0.8313, 0.3367, 0.9358], ["O", 0.8275, 0.8146, 0.7248], ["Mg", 0.9308, 0.8403, 0.8202], ["Mg", 0.6547, 0.4985, 0.9357], ["O", 0.6101, 0.8645, 0.844], ["Y", 0.3526, 0.392, 0.7715], ["Mg", 0.2445, 0.8251, 0.809], ["O", 0.3083, 0.8405, 0.8537], ["Mg", 0.0636, 0.1565, 0.8023], ["Mg", 0.4806, 0.6372, 0.9323], ["O", 0.1323, 0.3524, 0.7846], ["Mg", 0.6869, 0.8358, 0.8816], ["O", 0.1529, 0.8312, 0.9625], ["O", 0.0793, 0.4452, 0.8482], ["Mg", 0.5133, 0.3444, 0.6949], ["O", 0.4944, 0.0199, 0.9633], ["O", 0.1518, 0.3212, 0.9614], ["O", 0.9946, 0.1893, 0.7174], ["O", 0.7005, 0.2027, 0.7755], ["O", 0.3416, 0.1766, 0.6669], ["O", 0.5015, 0.3335, 0.9092], ["O", 0.6364, 0.1654, 0.9067], ["O", 0.1715, 0.2347, 0.868], ["Mg", 0.1998, 0.9956, 0.7662], ["Mg", 0.7492, 0.8521, 0.7632], ["Mg", 0.6751, 0.1749, 0.692], ["O", 0.8303, 0.336, 0.7179], ["Y", 0.7531, 0.3422, 0.8151], ["O", 0.4249, 0.5231, 0.8218], ["Mg", 0.3111, 0.6575, 0.7457], ["O", 0.3336, 0.1625, 0.9633], ["Mg", 0.0092, 0.6573, 0.9404], ["O", 0.8395, 0.6703, 0.9608], ["O", 0.3191, 0.544, 0.8999], ["O", 0.1941, 0.0173, 0.9], ["O", 0.9666, 0.8066, 0.8633], ["O", 0.8297, 0.6658, 0.6677], ["Mg", 0.8074, 0.631, 0.8798], ["Mg", 0.6389, 0.3313, 0.8814], ["O", 0.1586, 0.9907, 0.7225], ["O", 0.5965, 0.8698, 0.7833], ["Mg", 0.4728, 0.7269, 0.8129], ["Mg", 0.9908, 0.1715, 0.9365], ["O", 0.1597, 0.8247, 0.6665], ["Mg", 0.6178, 0.5393, 0.8167], ["O", 0.4854, 0.6619, 0.7232], ["Y", 0.8977, 0.6532, 0.7591], ["O", 0.7691, 0.1778, 0.8431], ["O", 0.2861, 0.6802, 0.7911], ["O", 0.6738, 0.342, 0.9621], ["O", 0.8863, 0.0601, 0.7774], ["Mg", 0.6532, 0.3256, 0.7472], ["Y", 0.529, 0.9943, 0.7572], ["Mg", 0.3206, 0.7196, 0.8893], ["O", 0.5651, 0.3681, 0.7891], ["Mg", 0.1746, 0.0047, 0.9438], ["O", 0.9393, 0.0287, 0.8364], ["O", 0.5097, 0.9992, 0.666], ["O", 0.2457, 0.1735, 0.7893], ["Mg", 0.1536, 0.8409, 0.8784], ["O", 0.5127, 0.5136, 0.9617], ["O", 0.6663, 0.335, 0.6668], ["Mg", 0.7578, 0.0078, 0.8148], ["O", 0.6562, 0.8195, 0.667], ["O", 0.6635, 0.8292, 0.962], ["Y", 0.3362, 0.9942, 0.6958], ["O", 0.7631, 0.7129, 0.7939], ["O", 0.9843, 0.3262, 0.9087], ["Mg", 0.337, 0.5085, 0.6947], ["O", 0.8326, 0.1717, 0.9623], ["Mg", 0.8373, 0.5017, 0.6932], ["Mg", 0.3356, 0.2121, 0.8832], ["Y", 0.8275, 0.9913, 0.6967], ["O", 0.1704, 0.3435, 0.6665], ["O", 0.345, 0.8295, 0.7229], ["Y", 0.5436, 0.0192, 0.8634], ["O", 0.006, 0.994, 0.667], ["Mg", 0.1144, 0.5038, 0.8049], ["O", 0.5213, 0.8478, 0.9013], ["O", 0.5011, 0.4999, 0.6684], ["Y", 0.6456, 0.9997, 0.9357], ["O", 0.1684, 0.5031, 0.7192], ["O", 0.0682, 0.8263, 0.7916], ["Mg", 0.4145, 0.1811, 0.8091], ["O", 0.0013, 0.4932, 0.9617], ["O", 0.3561, 0.3508, 0.7228], ["O", 0.9326, 0.4838, 0.7859], ["O", 0.8289, 0.4921, 0.9069], ["O", 0.3319, 0.6698, 0.6671], ["Mg", 0.1731, 0.4827, 0.9358], ["Mg", 0.6545, 0.649, 0.7016], ["Mg", 0.9935, 0.8217, 0.6948], ["O", 0.1287, 0.6784, 0.9037], ["Mg", 0.9673, 0.2319, 0.8646], ["O", 0.655, 0.0009, 0.7172], ["Mg", 0.0019, 0.4921, 0.8847], ["Mg", 0.4984, 0.8218, 0.6938], ["Y", 0.9274, 0.2737, 0.7554], ["Mg", 0.004, 0.3499, 0.691], ["Mg", 0.8241, 0.832, 0.9389]]}, "definitions": "The barrier for holes is the channel's valence edge less the insulator's, and that for electrons is the insulator's conduction edge less the channel's. By our own rule, the glass's valence edge passes over one filled level for every 20 anions, which in oxides usually puts it 0.2 to 0.7 eV under the highest, and with nitrogen can put it further. Its conduction edge passes over up to as many empty levels that are spread over fewer than ten atoms.", "run_times": ["r²SCAN and HSE06 on the channel's crystal (8 atoms): 8 s on 16 vCPUs (Intel Xeon).", "melt, quench and vibrations of the glass with PET-MAD, 6 runs (126 atoms): 1,035 to 3,420 s each on 4 vCPUs (AMD EPYC, Intel Xeon).", "r²SCAN relaxation of the glass in the DFT code, 6 runs (126 atoms): 81 to 481 s each on 16 vCPUs (AMD EPYC, Intel Xeon).", "levels of the glass in the DFT code, once with HSE06 and twice with dielectric-dependent PBE0, 6 runs (126 atoms): 301 to 694 s each on 16 vCPUs (AMD EPYC, Intel Xeon).", "melt and quench of the insulator on the channel with PET-MAD, 10 runs (285 atoms): 640 to 1,549 s each on 16 vCPUs (AMD EPYC, Intel Xeon).", "r²SCAN relaxation of the stack in the DFT code, 10 runs (381 atoms): 188 to 906 s each on 16 vCPUs (Intel Xeon)."]}